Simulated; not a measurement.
{"formula": "AgTaO3", "space_group": "P4/mbm", "property": "surface energy and band edges", "of": {"face": "(1 0 0)", "termination": "O, with AgTaO at 1.13 Å beneath it as cut"}, "method": {"name": "r²SCAN on a slab, with HSE06 for the band edges that are marked so", "program": "dft", "known_error": "In our tests on ten faces, ionisation energies were on average 0.4 eV off in HSE06 and 0.8 in r²SCAN, and up to 1.1 and 1.7 too low (MgO), and seven faces' affinities 0.3 and 0.4 eV off on average, and up to 0.9 and 1.2; the surface energy is untested."}, "notes": ["The slab is bare and stoichiometric. A learned potential (PET-OMat) chose its cut and starting positions, from which r²SCAN relaxed it, with its middle held. A reconstruction may have been missed.", "The values leave out spin–orbit coupling.", "The remaining notes are on the crystal's structure and ground state.", "r²SCAN puts Cu's and Ag's filled d levels too high, so such a compound's gap is typically 0.8 to 1.5 eV too narrow, and can close."], "values": {"surface_energy_J_per_m2": 1.08, "ionisation_energy_eV": 6.38, "electron_affinity_eV": 4.29, "ionisation_energy_hse06_eV": 7.19, "electron_affinity_hse06_eV": 4.0, "gap_at_face_eV": 2.09, "tensile_surface_stress_averaged_over_directions_N_per_m": 3.2, "outer_atoms_move_out_from_slab_middle_A": {"O": -0.1}}, "structure": {"cell": {"a": 5.537, "c": 3.964}, "sites": [["Ag", "2c", 0, 0.5, 0.5], ["Ta", "2a", 0, 0, 0], ["O", "2b", 0, 0, 0.5], ["O", "4g", 0.2044, 0.7044, 0]], "relaxed_in": "r²SCAN", "starting_structure": "a calculated one from the Open Quantum Materials Database", "slab": {"atoms": 40, "thickness_A": 22.1, "surface_cell": {"a": 3.96, "b": 5.54, "gamma": 90.0}}}, "ground_state": {"method": "r²SCAN", "program": "dft", "energy_above_hull_meV_per_atom": 2, "magnetic_order": "none"}, "notes_on_the_results": {"notes": ["The cut breaks 9.1 Ag–O (2.77 Å) and 9.1 Ta–O (1.99 Å) bonds per nm², besides 18.2 Ag–O (3.05 Å) contacts, for the two new faces together."]}, "run_times": {"this_property": ["The learned potential PET-OMat, first guess at the structure, which DFT may not use (10 atoms): 9 s on 4 vCPUs (AMD EPYC).", "The learned potential PET-OMat, screening and relaxations of candidate slabs, 3 runs (at most 128 atoms): from 47 s (1 face) to 13 min (12 faces) on 16 vCPUs (AMD EPYC), summing to 17 min.", "r²SCAN relaxation in a fixed cell, 6 runs (cell with vacuum): from 26 s (30 atoms, 15 k-points, 7 steps) to 2.3 min (60 atoms, 9 k-points, 10 steps) on 16 vCPUs, summing to 6.4 min.", "r²SCAN single point, 4 runs (12 k-points, cell with vacuum): from 22 s (40 atoms) to 53 s (80 atoms) on 16 vCPUs (AMD EPYC), summing to 2.2 min.", "r²SCAN single point, 8 runs: from 8 s (10 atoms, 96 k-points) to 74 s (40 atoms, 24 k-points, cell with vacuum) on 4 vCPUs (AMD EPYC), summing to 4.5 min.", "r²SCAN single point with band energies, 3 runs (cell with vacuum): from 61 s (40 atoms, 24 k-points, bands at 33 k-points) to 1.7 min (80 atoms, 12 k-points, bands at 18 k-points) on 16 vCPUs (AMD EPYC), summing to 4.0 min.", "r²SCAN single point with band energies, 2 runs (10 atoms, bands at 1 k-point): 6 s (64 k-points) and 6 s (54 k-points) on 4 vCPUs (AMD EPYC).", "HSE06 single point with band energies (10 atoms, 64 k-points, bands at 5 k-points): 17 s on 16 vCPUs (AMD EPYC).", "HSE06 single point, 3 runs (cell with vacuum): from 4.5 min (30 atoms, 12 k-points) to 19 min (50 atoms, 6 k-points) on 16 vCPUs (AMD EPYC), summing to 31 min.", "Together these used 17 vCPU-hours.", "These runs were for 3 cuts of its faces together."]}}